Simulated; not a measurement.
{"formula": "Fe5Ni6Rh", "space_group": "Cmmm", "property": "magnetocrystalline anisotropy and orbital moments", "method": {"name": "r²SCAN with spin–orbit coupling, in the projected form, by second variation, summed by tetrahedra", "program": "dft", "known_error": "On 20 ferromagnetic metals in our tests, given their measured structures and orders, it had the measured easy direction for 16 and the anisotropy constant within a factor of two for 10, but another order can reverse its sign. r²SCAN has no unique form for spins that can tilt. On 60 random magnets with small cells, in the DFT code but with smearing, older PAW data and coarser k-meshes, the spin–orbit part in its multicollinear form, which we trust less, differed from the projected form's by a median of 21%, and had the other sign for 6. In the projected form, second variation came within 10% of self-consistent runs for 56 of the 58 of those that had both."}, "notes": ["The anisotropy field is 2K/M, the magnetic hardness is √(K/μ₀M²), and the bound on the energy product is for a coercivity as large as that field.", "The anisotropy is for 0 K, and includes the dipolar energy. We haven't tested the orbital moments against measurements.", "An element's sites are numbered as they come in the structure.", "The remaining notes are on the crystal's structure and ground state.", "r²SCAN puts the magnetic metals Cr, Fe and Co too low in energy beside many of their compounds, so one that has been made can seem unstable, most of all where that element is among its competing phases.", "r²SCAN can give a metal moments that are too large, or that the real one lacks, and can choose the wrong order."], "caution": "Some of these results are doubtful; see the notes after them.", "structure": {"cell": {"a": 3.562, "b": 10.769, "c": 7.149}, "sites": [["Fe", "2a", 0, 0, 0], ["Fe", "4i", 0, 0.3325, 0], ["Fe", "4j", 0, 0.3345, 0.5], ["Ni", "4l", 0, 0.5, 0.2437], ["Ni", "8n", 0, 0.1674, 0.249], ["Rh", "2d", 0, 0, 0.5]], "relaxed_in": "r²SCAN", "starting_structure": "a calculated one from the Alexandria database"}, "values": {"anisotropy_constant_MJ_per_m3": 0.11, "anisotropy_energy_meV_per_magnetic_atom": 0.0085, "easy_axis": "b", "hard_axis": "a", "direction_is_clear_of_the_k_point_error": true, "anisotropy_field_T": 0.16, "magnetic_hardness_parameter": 0.22, "bound_on_the_energy_product_kJ_per_m3": 197, "spin_magnetisation_T": 1.71, "orbital_moments_μB": {"spins along b": {"Fe1": 0.052, "Fe2": 0.048, "Fe3": 0.055, "Ni1": 0.042, "Ni2": 0.045, "Rh": 0.058}, "spins along c": {"Fe1": 0.053, "Fe2": 0.053, "Fe3": 0.056, "Ni1": 0.045, "Ni2": 0.048, "Rh": 0.058}}}, "ground_state": {"method": "r²SCAN", "program": "dft", "energy_above_hull_meV_per_atom": 31, "magnetic_order": "ferromagnetic"}, "notes_on_the_results": {"notes": ["Spin–orbit coupling is added to the collinear state by second variation. In r²SCAN the spin moments within atomic spheres are Fe1 3.00, Fe2 3.00, Fe3 3.15, Ni1 0.83, Ni2 0.82, Rh 0.85 μB. The magnetic atoms are taken to be those of Fe1, Fe2, Fe3, Ni1 and Ni2.", "The easiest direction is b. Spins along c cost 0.0085 meV per magnetic atom more, and along a, the hardest, 0.0124. The barrier between the first two is K = 0.109 MJ/m³, to within about 0.039 from the k-points and how they are summed.", "In meV per magnetic atom, the energy along c less that along b is made of −0.0066 from spin–orbit coupling in second variation with smearing, +0.0012 from removing the smearing and +0.0139 from the dipolar fields between the atoms (without a sample's shape). Half the change in each element's spin–orbit energy is Fe −0.0462, Ni +0.0259, Rh +0.0151. That splits what two elements cause together equally between them, and would add up to the first part if second order were exact.", "Orbital moments are means over a site's atoms, projected on orthogonalised (Löwdin) atomic orbitals, in second variation, and positive where parallel to the atom's spin.", "The elements' parts nearly cancel, so second variation may be far off a self-consistent result.", "The dipolar part is summed over the spin density of the run without spin–orbit coupling. It leaves out each atom's field on itself, taking an atom to be all the points that lie nearest to it. With touching spheres as the atoms, it would be +0.0137 meV per magnetic atom, in place of +0.0139.", "In its projected form, r²SCAN sees the spin density only along the direction that is being tested, so a tilt of the spins away from that direction has no exchange field.", "The finest k-mesh has 2,592 points. The directions' energies are summed on it by tetrahedra, which have no smearing but converge more slowly with the k-mesh. The density, the spin and orbital moments and the elements' shares have a Gaussian smearing of 0.1 eV. The PAW data and the cutoff, of 561 eV, are the defaults of the DFT code.", "The remaining notes are on the crystal's structure and ground state.", "The ground state leaves out spin–orbit coupling, which is strong on Rh, and can change or remove the moments, and with them the order and any gap."]}, "run_times": {"this_property": ["r²SCAN single point (12 atoms, 324 k-points, spin-polarised): 27 s on 8 vCPUs (Intel Xeon).", "NumPy and SciPy, dipolar sum over the spin density: 4 s on 8 vCPUs (Intel Xeon).", "r²SCAN single point with force-theorem magnetic anisotropy, continued from the converged state (12 atoms, 324 k-points, 2,592-point k-mesh for the non-self-consistent bands, spin-polarised): 4.5 min on 8 vCPUs (Intel Xeon).", "Together these used 40 vCPU-minutes."]}}